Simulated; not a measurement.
{"formula": "TiO2", "space_group": "P4_2/mnm", "property": "an error bar on a formation energy", "method": {"name": "BEEF-vdW's ensemble, starting from the crystal as relaxed in r²SCAN", "program": "VASP 6.6.1", "settings": {"compare": "elements"}, "run_in": "BEEF-vdW", "as_run": ["Energies in BEEF-vdW, by VASP. Each spread is one standard deviation over its ensemble of functionals, with the structures and densities held.", "The crystal was relaxed again in BEEF-vdW, without spin, as its ground state had no moments, and its volume grew by 3.2%."], "by_quantity": ["formation energy: BEEF-vdW, with its ensemble's spread"], "in_general": "The crystal, its elements and competing phases are relaxed in BEEF-vdW, a trained functional with an ensemble of variants (Wellendorff et al., 2012). Of our 124 nonmagnetic compounds, 65% had a measured enthalpy within one spread. BEEF-vdW's formation enthalpies were 0.18 eV per atom too shallow for insulators, 0.12 for carbides, nitrides and borides, and about right for intermetallics. The spread misses errors that all variants share, as in NiO. VASP gives the energies, their parts, forces and stresses, and ASE makes the ensemble's members from the parts. Our own scripts step the structures to their minima, take differences between phases, and work out the members' spread and shares."}, "notes": ["Energies in BEEF-vdW, by VASP. Each spread is one standard deviation over its ensemble of functionals, with the structures and densities held.", "It wasn't set against any competing phase."], "values": {"formation_energy_in_BEEF-vdW_in_eV_per_atom": -3.02, "spread_of_the_formation_energy_over_BEEF-vdW's_ensemble_in_eV_per_atom": 0.286}, "structure": {"cell": {"a": 4.597, "c": 2.953}, "sites": [["Ti", "2a", 0, 0, 0], ["O", "4f", 0.3046, 0.3046, 0]], "relaxed_in": "r²SCAN", "starting_structure": "a measured one from the Crystallography Open Database"}, "notes_on_the_results": {"notes": ["The crystal was relaxed again in BEEF-vdW, without spin, as its ground state had no moments, and its volume grew by 3.2%.", "Formation energy: −3.020 eV per atom, with a spread of 0.286, from hcp Ti (space group P6_3/mmc) and O₂ molecules."], "on_the_method": {"uncertainty_of_the_calculation": {"formation energy": "0.29 eV per atom"}}}, "run_times": {"this_calculation": ["VASP, BEEF-vdW single point, 2 runs (6 atoms): 24 s (300 k-points) and 26 s (72 k-points, light settings) on 16 vCPUs.", "The learned potential PET-OMat, finite-difference Hessian to precondition DFT's relaxation (6 atoms): 10 s on 4 vCPUs (AMD EPYC).", "VASP, BEEF-vdW relaxation (6 atoms, 72 k-points, 3 steps): 46 s on 16 vCPUs (AMD EPYC).", "VASP, BEEF-vdW single point with its error ensemble, 3 runs: from 21 s (6 atoms, 300 k-points) to 4.4 min (2 atoms, 1 k-point, spin-polarised) on 16 vCPUs, summing to 5.2 min.", "Together these used 1.8 vCPU-hours."]}}